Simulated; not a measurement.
{"formula": "CaZn11Si", "space_group": "C2/m", "property": "Bader charges", "method": {"name": "r²SCAN, with Bader's analysis of the density", "program": "our DFT code", "known_error": "In our tests on over 100 crystals, our DFT code's and VASP's mean charges of an element differed by 0.01 e in the median, and by about 0.3 e at most, in perchlorates, where our DFT code's match a calculation with all the electrons."}, "notes": ["Sites are numbered by element in the order of the structure's list, and are given only where an element's atoms differ by 0.05 e or more.", "A Bader charge is not an oxidation state: in a salt it's usually smaller, and in an alloy it also counts how the atoms share the space.", "Our own script averages the atoms' charges, and gives any maximum of the density on a bond between two like atoms of a non-metal or metalloid to those atoms.", "Electrons between the atoms, as in an electride, count as an atom's unless the density has a maximum there."], "values": {"mean_charges_e": {"Ca": 1.34, "Zn": -0.07, "Si": -0.53}, "charges_of_unlike_sites_e": {"Zn1": -0.09, "Zn2": -0.13, "Zn3": -0.1, "Zn4": -0.01}, "mean_basin_volumes_Å3": {"Ca": 13.7, "Zn": 15.3, "Si": 18.4}}, "structure": {"cell": {"a": 5.195, "b": 12.423, "c": 6.713, "beta": 112.51}, "sites": [["Ca", "2a", 0, 0, 0], ["Zn", "2c", 0, 0, 0.5], ["Zn", "4e", 0.25, 0.25, 0], ["Zn", "8j", 0.1113, 0.3895, 0.2203], ["Zn", "8j", 0.1669, 0.1783, 0.3549], ["Si", "2d", 0, 0.5, 0.5]], "relaxed_in": "r²SCAN", "starting_structure": "a calculated one from the Alexandria database"}, "ground_state": {"method": "r²SCAN", "program": "our DFT code", "energy_above_hull_meV_per_atom": 102, "magnetic_order": "none"}, "run_times": {"this_property": ["Our DFT code, r²SCAN single point with Bader charges (13 atoms, 450 k-points): 13 s on 16 vCPUs (AMD EPYC)."]}}